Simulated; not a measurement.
{"material": "amorphous Zr₅₆Ba₄₄ oxide", "nominal_atomic_percent": {"Ba": 17.19, "O": 60.94, "Zr": 21.88}, "how_its_cells_were_made": "The learned potential PET-MAD-S 1.6 cooled 6 melts of about 100 atoms (starting temperature 4200 to 4500 K) at 92 to 99 K/ps, with its pressure corrected to DFT's, to 45% of their starting temperature, and then to 300 K in a few ps. VASP, in r²SCAN+rVV10 without spin, then relaxed each glass's atoms and volume at 0 K. Springs kept the hot anions from pairing. So fast a quench leaves more disorder than a real glass has, and the composition may really crystallise or unmix.", "cells": 6, "density": {"method": "The volume that VASP's r²SCAN+rVV10 gave after the learned potential's quench.", "known_error": "It was 4% from the measured density (root mean square) in 45 oxide glasses and dense films.", "g_per_cm3": 5.28}, "thermal_conductivity": {"method": "Calculated by the harmonic theory of Allen and Feldman, in r²SCAN+rVV10 without spin, by our plane-wave PAW DFT code. That relaxed each cell's atoms again at its volume, to 0.003 eV/Å, and found its force constants by perturbation theory, at 500 eV and Γ. They were interpolated to 4×4×4 wavevectors, with the long-ranged forces of the Born charges. A mode's diffusivity sums its couplings to the others by the heat flux, and we gave that sum's delta function a Gaussian's standard deviation of 0.87 to 0.92 meV, which is four spacings of the lower half of the modes. The modes have Bose–Einstein statistics, and the structure is frozen at every temperature. Anharmonicity, the long free paths of sound waves, any electrons' heat and a film's interfaces are left out.", "known_error": "It usually reads low, and it failed its check on films. For about 55 bulk oxide glasses at room temperature, it gave a median 0.8 of the measured value, and 0.65 to 1.1 for eight in ten. About a quarter of those were measured as diffusivities, which we multiplied by our own heat capacities. For 19 oxide and nitride films the median was 0.8 too, but that range was 0.5 to 1.6, and it predicted the changes between one laboratory's films no better than assuming none. In–Zn and In–Ga–Zn oxides read 0.45 to 0.75, and no oxide of Hf or Zr could be checked. Other temperatures are nearly unchecked, and the cold values can be much lower still, as Si₃N₄'s was at 100 K.", "numerical_tests": "In tests on three to fourteen oxide cells each, other k-points, a higher cutoff or HSE06 moved the value at 300 K by under 2%. Twice the atoms moved Al₂O₃'s by 2%, and SiO₂'s by −1 ± 8%. VASP's force constants, with our own sum, agreed within 3% in two cells.", "cautions": ["Some of these results are doubtful; see the notes after them."], "at_300_k_w_per_m_k": 0.609, "its_standard_error_over_the_cells": 0.02, "by_cell_at_300_k_w_per_m_k": {"1": 0.615, "2": 0.69, "3": 0.565, "4": 0.599, "5": 0.609, "6": 0.579}, "thermal_diffusivity_at_300_k_mm2_per_s": 0.304, "by_temperature_w_per_m_k": {"100 K": 0.341, "150 K": 0.448, "200 K": 0.523, "250 K": 0.574, "300 K": 0.609, "400 K": 0.651, "500 K": 0.674, "600 K": 0.688}, "notes_on_the_results": {"cautions": ["In cells 1 and 2, some interpolated modes away from Γ are imaginary, and are left out."]}}, "minimum_thermal_conductivity": {"method": "Cahill and Pohl's formula, for comparison, with the speeds of sound from Voigt's averages of VASP's r²SCAN+rVV10 elastic constants. For those a learned potential proposed how the ions follow a strain.", "known_error": "For about 75 oxides and nitrides, the value at 300 K was a median 1.0 times the measured one, and 0.7 to 1.6 for eight in ten. Such cells' Young's moduli average about a fifth under the measured ones, so the speeds are probably a tenth low.", "longitudinal_and_transverse_speeds_km_per_s": [4.54, 2.32], "at_300_k_w_per_m_k": 0.72, "at_high_temperature_w_per_m_k": 0.78}, "thermodynamics": {"method": "Our harmonic sums over the same r²SCAN+rVV10 modes of our DFT code, at constant volume.", "known_error": "They weren't checked against measurements. They leave out anharmonicity, expansion, the glass transition and the configurational entropy.", "heat_capacity_j_per_g_k": {"100 K": 0.185, "150 K": 0.26, "200 K": 0.315, "250 K": 0.353, "300 K": 0.38, "400 K": 0.412, "500 K": 0.43, "600 K": 0.441}, "vibrational_entropy_at_300_k_j_per_k_and_mole_of_atoms": 24.4, "zero_point_energy_mev_per_atom": 56.9}, "vibrations": {"method": "Our sums over the same harmonic r²SCAN+rVV10 modes and Allen–Feldman diffusivities of our DFT code, with the cells pooled. A participation ratio is 1 where all atoms share a mode's energy equally.", "known_error": "They weren't checked against measurements. In four cells of various glasses, VASP's wavenumbers agreed within about 5 cm⁻¹ (root mean square). So small a cell describes the lowest band poorly, and overstates a localised mode's participation ratio.", "columns": ["per cent of the modes", "their mean diffusivity in mm²/s", "per cent of the conductivity at 300 K", "their mean participation ratio at Γ", "per cent of the infrared intensity at Γ, by the Born charges of every cell"], "by_wavenumber_per_cm": {"0 to 50": [3.8, 0.603, 9.3, 0.14, 0.4], "50 to 100": [11.9, 0.4, 19.2, 0.21, 1.4], "100 to 150": [11.2, 0.341, 15.1, 0.32, 3.3], "150 to 200": [9.6, 0.264, 9.7, 0.38, 4.5], "200 to 250": [9.4, 0.242, 8.4, 0.37, 5.6], "250 to 300": [8.6, 0.26, 7.9, 0.36, 11.5], "300 to 350": [7.5, 0.278, 7.0, 0.35, 13.8], "350 to 400": [6.9, 0.28, 6.0, 0.32, 12.5], "400 to 450": [6.6, 0.25, 4.8, 0.26, 11.3], "450 to 500": [5.6, 0.25, 3.8, 0.24, 10.8], "500 to 550": [5.5, 0.248, 3.3, 0.24, 9.8], "550 to 600": [4.1, 0.269, 2.5, 0.23, 8.6], "600 to 650": [2.4, 0.29, 1.4, 0.23, 2.8], "650 to 700": [3.0, 0.202, 1.1, 0.19, 1.7], "700 to 750": [2.7, 0.108, 0.5, 0.13, 1.3], "750 to 800": [1.1, 0.052, 0.1, 0.05, 0.7]}}, "dielectric_response": {"method": "Perturbation theory in r²SCAN+rVV10 by our DFT code, on a shifted 2×2×2 mesh, with the ions' part from the harmonic modes at Γ. One soft mode can dominate that part in a cell, so these are medians over every cell.", "known_error": "These weren't themselves checked against measurements. In 356 oxide cells both constants were a median 2% above those of a method in VASP, whose static constant erred by about 25% against measured oxides. That one was 1.6 to 1.8 times too high for five of nine films with much La or Zr, and only 0.4 to 0.6 of the four highest measured constants, those of Nb₂O₅, SrTa₂O₆, LaLuO₃ and a bismuth borate.", "electronic_dielectric_constant": 3.86, "static_dielectric_constant": 18.0, "mean_born_charges_e": {"Ba": 2.75, "O": -2.44, "Zr": 4.62}}, "run_times": ["r²SCAN+rVV10 relaxation, perturbation theory with a field and Allen–Feldman sums in our DFT code, 6 runs (100 to 102 atoms): 645 to 777 s each on 16 vCPUs (AMD EPYC)."]}